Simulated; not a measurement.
{"formula": "Y2Ru3Rh", "space_group": "R-3m", "property": "Bader charges", "method": {"name": "r²SCAN, with Bader's analysis of the density", "program": "our DFT code", "known_error": "In our tests on over 100 crystals, our DFT code's and VASP's mean charges of an element differed by 0.01 e in the median, and by about 0.3 e at most, in perchlorates, where our DFT code's match a calculation with all the electrons."}, "notes": ["A Bader charge is not an oxidation state: in a salt it's usually smaller, and in an alloy it also counts how the atoms share the space.", "Our own script averages the atoms' charges, and gives any maximum of the density on a bond between two like atoms of a non-metal or metalloid to those atoms.", "Electrons between the atoms, as in an electride, count as an atom's unless the density has a maximum there."], "structure": {"cell": {"a": 5.196, "c": 13.575}, "sites": [["Y", "6c", 0, 0, 0.3782], ["Ru", "9d", 0.5, 0, 0.5], ["Rh", "3a", 0, 0, 0]], "relaxed_in": "r²SCAN", "starting_structure": "a calculated one from the Alexandria database"}, "values": {"mean_charges_e": {"Y": 1.63, "Ru": -0.74, "Rh": -1.03}, "mean_basin_volumes_Å3": {"Y": 14.3, "Ru": 19.1, "Rh": 19.8}}, "ground_state": {"method": "r²SCAN", "program": "our DFT code", "energy_above_hull_meV_per_atom": 26, "magnetic_order": "none"}, "run_times": {"this_property": ["Our DFT code, r²SCAN single point with Bader charges (6 atoms, 1,024 k-points): 15 s on 4 vCPUs (AMD EPYC)."]}}